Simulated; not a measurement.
{"material": "amorphous Al₀.₈Ca₀.₂O₁.₂N₀.₁₃ on GaN", "family": "amorphous insulators on GaN and silicon carbide", "design": {"channel": "GaN", "host": "Al", "guest": "Ca", "share": 0.2, "nitrogen": 0.1}, "what": "one periodic stack of amorphous Al₀.₈Ca₀.₂O₁.₂N₀.₁₃ and GaN(0001), with two interfaces", "formula": "Al44Ca11Ga120H18N128O74", "method": "Quenched from the melt with the learned potential PET-MAD, and partly relaxed in r²SCAN with the channel's inner planes held. The barriers use this stack's line-up, HSE06 edges for the channel, and dielectric-dependent PBE0 edges for the vibrating glass. The channel is two mirrored halves, whose backs are capped with hydrogen and face each other across a gap.", "check_against_measurements": {"summary": "Barriers for holes were compared with 18 photoemission values from three groups, mostly of simple oxides on GaN. A change of insulator within one group's values was 0.63 eV off, against 1.03 eV for predicting no change, but among the metal oxides alone it was hardly better than predicting no change. Barriers for electrons failed the same check (1.6 eV off, no better than no change), and oxynitrides, the interface's own dipole and the other properties are unchecked.", "properties": {"barrier for holes": {"bar": "missed, with an error in a change of 0.63 eV, where 0.5 was allowed and predicting no change gives 1.03", "least_change_taken_as_resolved": "0.65 eV"}}, "failed": {"barrier for electrons": "an error in a change of 1.63 eV, against a bar of 0.50 and 1.60 for predicting no change"}}, "known_limit": "Against 12 measured cases on GaN and SiC, ten of this method's conduction edges were within about 0.8 eV, as often high as low. MgO's was about 3 eV too low, and that of an oxide of Al and Ti 1.5 eV too high. So a change in the barrier for electrons between insulators was no better than predicting none.", "caveats": ["By our own rule, a cell is partly crystallised if its cations' strongest Bragg peak is over half a perfect crystal's. Glassy ones have 0.15 to 0.4 of it, and some lie between.", "The hybrid's gaps of these glasses can miss those of real films by about 2 eV either way. Silica's is 9.9 eV against a measured 8.9 (Afanas'ev and Stesmans, 2000), and MgO's barriers on GaN are 2.3 eV for holes and 0.1 for electrons, against a measured 1.2 and 2.8 (Supardan and colleagues, 2019)."], "against_photoemission": "This very pair wasn't compared. In the check's Al₂O₃ on GaN, the insulator's conduction edge over the channel's valence edge is 0.13 eV above the median of 3 series of measurements (whose values span 0.8 eV), and the barrier for holes is within 0.1 eV of the median of 2 series of measurements (whose values span 0.8 eV). Nitrogen moves the valence edge, and this design may miss by another amount.", "quench_ps": 13.8, "partly_crystallised": false, "strongest_bragg_peak_of_the_cations": 0.196, "barriers_ev": {"electrons": 1.538, "holes": 1.438}, "r2scan_gap_at_one_k_point_ev": 1.688, "largest_force_left_ev_angstrom": 0.059, "structure_from_learned_potential": {"lattice_angstrom": [[9.567, 5.524, 0.0], [-9.567, 5.524, 0.0], [0.0, 0.0, 47.422]], "sites_fractional": [["Ga", 0.0066, 0.5047, 0.5953], ["Ga", 0.1725, 0.8359, 0.5888], ["Ga", 0.0035, 0.9987, 0.5892], ["Ga", 0.1716, 0.3425, 0.5906], ["Ga", 0.339, 0.6686, 0.5848], ["Ga", 0.3321, 0.1697, 0.5944], ["Ga", 0.5083, 0.5011, 0.5924], ["Ga", 0.6753, 0.8337, 0.5928], ["Ga", 0.5063, 0.0079, 0.5938], ["Ga", 0.678, 0.3344, 0.59], ["Ga", 0.8407, 0.6683, 0.592], ["Ga", 0.8455, 0.1715, 0.5897], ["N", 0.1713, 0.6673, 0.578], ["N", 0.3397, 0.0065, 0.5789], ["N", 0.1693, 0.1719, 0.5782], ["N", 0.3442, 0.5049, 0.5772], ["N", 0.507, 0.8388, 0.5802], ["N", 0.504, 0.3306, 0.5798], ["N", 0.6722, 0.6666, 0.5783], ["N", 0.8365, 0.9996, 0.5777], ["N", 0.6728, 0.1648, 0.5776], ["N", 0.8412, 0.5036, 0.5779], ["N", 0.0045, 0.833, 0.5765], ["N", 0.0081, 0.3443, 0.577], ["Ga", 0.1646, 0.6653, 0.5362], ["Ga", 0.3349, 0.0021, 0.5374], ["Ga", 0.1675, 0.1674, 0.537], ["Ga", 0.3347, 0.4989, 0.5359], ["Ga", 0.5032, 0.8364, 0.5369], ["Ga", 0.5001, 0.3323, 0.5377], ["Ga", 0.6675, 0.6663, 0.5373], ["Ga", 0.8336, 1.0, 0.5366], ["Ga", 0.6673, 0.1663, 0.5367], ["Ga", 0.835, 0.501, 0.5372], ["Ga", 0.9995, 0.8326, 0.5361], ["Ga", 0.0011, 0.3357, 0.5367], ["N", 0.0, 0.5, 0.5234], ["N", 0.1667, 0.8333, 0.5234], ["N", 0.0, 0.0, 0.5234], ["N", 0.1667, 0.3333, 0.5234], ["N", 0.3333, 0.6667, 0.5234], ["N", 0.3333, 0.1667, 0.5234], ["N", 0.5, 0.5, 0.5234], ["N", 0.6667, 0.8333, 0.5234], ["N", 0.5, 0.0, 0.5234], ["N", 0.6667, 0.3333, 0.5234], ["N", 0.8333, 0.6667, 0.5234], ["N", 0.8333, 0.1667, 0.5234], ["Ga", 0.0, 0.5, 0.4821], ["Ga", 0.1667, 0.8333, 0.4821], ["Ga", 0.0, 0.0, 0.4821], ["Ga", 0.1667, 0.3333, 0.4821], ["Ga", 0.3333, 0.6667, 0.4821], ["Ga", 0.3333, 0.1667, 0.4821], ["Ga", 0.5, 0.5, 0.4821], ["Ga", 0.6667, 0.8333, 0.4821], ["Ga", 0.5, 0.0, 0.4821], ["Ga", 0.6667, 0.3333, 0.4821], ["Ga", 0.8333, 0.6667, 0.4821], ["Ga", 0.8333, 0.1667, 0.4821], ["N", 0.1667, 0.6667, 0.4686], ["N", 0.3333, 1.0, 0.4686], ["N", 0.1667, 0.1667, 0.4686], ["N", 0.3333, 0.5, 0.4686], ["N", 0.5, 0.8333, 0.4686], ["N", 0.5, 0.3333, 0.4686], ["N", 0.6667, 0.6667, 0.4686], ["N", 0.8333, 1.0, 0.4686], ["N", 0.6667, 0.1667, 0.4686], ["N", 0.8333, 0.5, 0.4686], ["N", 0.0, 0.8333, 0.4686], ["N", 1.0, 0.3333, 0.4686], ["Ga", 0.1667, 0.6667, 0.4274], ["Ga", 0.3333, 1.0, 0.4274], ["Ga", 0.1667, 0.1667, 0.4274], ["Ga", 0.3333, 0.5, 0.4274], ["Ga", 0.5, 0.8333, 0.4274], ["Ga", 0.5, 0.3333, 0.4274], ["Ga", 0.6667, 0.6667, 0.4274], ["Ga", 0.8333, 1.0, 0.4274], ["Ga", 0.6667, 0.1667, 0.4274], ["Ga", 0.8333, 0.5, 0.4274], ["Ga", 0.0, 0.8333, 0.4274], ["Ga", 1.0, 0.3333, 0.4274], ["N", 0.0, 0.5, 0.4139], ["N", 0.1667, 0.8333, 0.4139], ["N", 0.0, 0.0, 0.4139], ["N", 0.1667, 0.3333, 0.4139], ["N", 0.3333, 0.6667, 0.4139], ["N", 0.3333, 0.1667, 0.4139], ["N", 0.5, 0.5, 0.4139], ["N", 0.6667, 0.8333, 0.4139], ["N", 0.5, 0.0, 0.4139], ["N", 0.6667, 0.3333, 0.4139], ["N", 0.8333, 0.6667, 0.4139], ["N", 0.8333, 0.1667, 0.4139], ["Ga", 0.0, 0.5, 0.3726], ["Ga", 0.1667, 0.8333, 0.3726], ["Ga", 0.0, 0.0, 0.3726], ["Ga", 0.1667, 0.3333, 0.3726], ["Ga", 0.3333, 0.6667, 0.3726], ["Ga", 0.3333, 0.1667, 0.3726], ["Ga", 0.5, 0.5, 0.3726], ["Ga", 0.6667, 0.8333, 0.3726], ["Ga", 0.5, 0.0, 0.3726], ["Ga", 0.6667, 0.3333, 0.3726], ["Ga", 0.8333, 0.6667, 0.3726], ["Ga", 0.8333, 0.1667, 0.3726], ["N", 0.1667, 0.6667, 0.3591], ["N", 0.3333, 1.0, 0.3591], ["N", 0.1667, 0.1667, 0.3591], ["N", 0.3333, 0.5, 0.3591], ["N", 0.5, 0.8333, 0.3591], ["N", 0.5, 0.3333, 0.3591], ["N", 0.6667, 0.6667, 0.3591], ["N", 0.8333, 1.0, 0.3591], ["N", 0.6667, 0.1667, 0.3591], ["N", 0.8333, 0.5, 0.3591], ["N", 0.0, 0.8333, 0.3591], ["N", 1.0, 0.3333, 0.3591], ["H", 0.3333, 1.0, 0.3376], ["H", 0.1667, 0.1667, 0.3376], ["H", 0.3333, 0.5, 0.3376], ["H", 0.5, 0.8333, 0.3376], ["H", 0.6667, 0.6667, 0.3376], ["H", 0.6667, 0.1667, 0.3376], ["H", 0.8333, 0.5, 0.3376], ["H", 0.0, 0.8333, 0.3376], ["H", 1.0, 0.3333, 0.3376], ["Ga", 0.0034, 0.5064, 0.0005], ["Ga", 0.169, 0.8379, 0.0018], ["Ga", 0.0042, 0.0072, 0.9952], ["Ga", 0.1709, 0.3432, 0.0016], ["Ga", 0.3375, 0.671, 0.9994], ["Ga", 0.34, 0.1797, 0.9974], ["Ga", 0.5024, 0.5043, 0.9999], ["Ga", 0.6691, 0.8407, 0.0014], ["Ga", 0.4953, 0.0046, 0.9954], ["Ga", 0.6721, 0.3373, 0.0005], ["Ga", 0.832, 0.6696, 0.003], ["Ga", 0.8384, 0.1726, 0.0005], ["N", 0.1706, 0.6716, 0.0141], ["N", 0.3343, 0.0095, 0.0123], ["N", 0.1694, 0.1707, 0.0117], ["N", 0.3387, 0.5052, 0.0143], ["N", 0.5015, 0.8428, 0.0127], ["N", 0.5045, 0.3394, 0.0135], ["N", 0.6657, 0.6703, 0.0143], ["N", 0.8412, 0.0056, 0.0129], ["N", 0.6662, 0.1652, 0.0128], ["N", 0.8353, 0.5041, 0.0147], ["N", 0.001, 0.8413, 0.0126], ["N", 0.0035, 0.341, 0.0142], ["Ga", 0.1674, 0.6669, 0.0549], ["Ga", 0.335, 0.0024, 0.0539], ["Ga", 0.167, 0.166, 0.0536], ["Ga", 0.3344, 0.5011, 0.0549], ["Ga", 0.4998, 0.8354, 0.054], ["Ga", 0.5003, 0.3339, 0.0545], ["Ga", 0.6657, 0.6666, 0.0552], ["Ga", 0.8356, 0.001, 0.0542], ["Ga", 0.6658, 0.1652, 0.0539], ["Ga", 0.8334, 0.4997, 0.0553], ["Ga", 0.0006, 0.8358, 0.0544], ["Ga", 0.0003, 0.3343, 0.055], ["N", 0.0, 0.5, 0.0683], ["N", 0.1667, 0.8333, 0.0683], ["N", 0.0, 0.0, 0.0683], ["N", 0.1667, 0.3333, 0.0683], ["N", 0.3333, 0.6667, 0.0683], ["N", 0.3333, 0.1667, 0.0683], ["N", 0.5, 0.5, 0.0683], ["N", 0.6667, 0.8333, 0.0683], ["N", 0.5, 0.0, 0.0683], ["N", 0.6667, 0.3333, 0.0683], ["N", 0.8333, 0.6667, 0.0683], ["N", 0.8333, 0.1667, 0.0683], ["Ga", 0.0, 0.5, 0.1095], ["Ga", 0.1667, 0.8333, 0.1095], ["Ga", 0.0, 0.0, 0.1095], ["Ga", 0.1667, 0.3333, 0.1095], ["Ga", 0.3333, 0.6667, 0.1095], ["Ga", 0.3333, 0.1667, 0.1095], ["Ga", 0.5, 0.5, 0.1095], ["Ga", 0.6667, 0.8333, 0.1095], ["Ga", 0.5, 0.0, 0.1095], ["Ga", 0.6667, 0.3333, 0.1095], ["Ga", 0.8333, 0.6667, 0.1095], ["Ga", 0.8333, 0.1667, 0.1095], ["N", 0.1667, 0.6667, 0.123], ["N", 0.3333, 1.0, 0.123], ["N", 0.1667, 0.1667, 0.123], ["N", 0.3333, 0.5, 0.123], ["N", 0.5, 0.8333, 0.123], ["N", 0.5, 0.3333, 0.123], ["N", 0.6667, 0.6667, 0.123], ["N", 0.8333, 1.0, 0.123], ["N", 0.6667, 0.1667, 0.123], ["N", 0.8333, 0.5, 0.123], ["N", 0.0, 0.8333, 0.123], ["N", 1.0, 0.3333, 0.123], ["Ga", 0.1667, 0.6667, 0.1643], ["Ga", 0.3333, 1.0, 0.1643], ["Ga", 0.1667, 0.1667, 0.1643], ["Ga", 0.3333, 0.5, 0.1643], ["Ga", 0.5, 0.8333, 0.1643], ["Ga", 0.5, 0.3333, 0.1643], ["Ga", 0.6667, 0.6667, 0.1643], ["Ga", 0.8333, 1.0, 0.1643], ["Ga", 0.6667, 0.1667, 0.1643], ["Ga", 0.8333, 0.5, 0.1643], ["Ga", 0.0, 0.8333, 0.1643], ["Ga", 1.0, 0.3333, 0.1643], ["N", 0.0, 0.5, 0.1778], ["N", 0.1667, 0.8333, 0.1778], ["N", 0.0, 0.0, 0.1778], ["N", 0.1667, 0.3333, 0.1778], ["N", 0.3333, 0.6667, 0.1778], ["N", 0.3333, 0.1667, 0.1778], ["N", 0.5, 0.5, 0.1778], ["N", 0.6667, 0.8333, 0.1778], ["N", 0.5, 0.0, 0.1778], ["N", 0.6667, 0.3333, 0.1778], ["N", 0.8333, 0.6667, 0.1778], ["N", 0.8333, 0.1667, 0.1778], ["Ga", 0.0, 0.5, 0.2191], ["Ga", 0.1667, 0.8333, 0.2191], ["Ga", 0.0, 0.0, 0.2191], ["Ga", 0.1667, 0.3333, 0.2191], ["Ga", 0.3333, 0.6667, 0.2191], ["Ga", 0.3333, 0.1667, 0.2191], ["Ga", 0.5, 0.5, 0.2191], ["Ga", 0.6667, 0.8333, 0.2191], ["Ga", 0.5, 0.0, 0.2191], ["Ga", 0.6667, 0.3333, 0.2191], ["Ga", 0.8333, 0.6667, 0.2191], ["Ga", 0.8333, 0.1667, 0.2191], ["N", 0.1667, 0.6667, 0.2326], ["N", 0.3333, 1.0, 0.2326], ["N", 0.1667, 0.1667, 0.2326], ["N", 0.3333, 0.5, 0.2326], ["N", 0.5, 0.8333, 0.2326], ["N", 0.5, 0.3333, 0.2326], ["N", 0.6667, 0.6667, 0.2326], ["N", 0.8333, 1.0, 0.2326], ["N", 0.6667, 0.1667, 0.2326], ["N", 0.8333, 0.5, 0.2326], ["N", 0.0, 0.8333, 0.2326], ["N", 1.0, 0.3333, 0.2326], ["H", 0.3333, 1.0, 0.2541], ["H", 0.1667, 0.1667, 0.2541], ["H", 0.3333, 0.5, 0.2541], ["H", 0.5, 0.8333, 0.2541], ["H", 0.6667, 0.6667, 0.2541], ["H", 0.6667, 0.1667, 0.2541], ["H", 0.8333, 0.5, 0.2541], ["H", 0.0, 0.8333, 0.2541], ["H", 1.0, 0.3333, 0.2541], ["Ca", 0.1406, 0.7744, 0.8829], ["Al", 0.4351, 0.6133, 0.7523], ["N", 0.1678, 0.0696, 0.8424], ["Ca", 0.0723, 0.377, 0.7671], ["O", 0.6955, 0.8188, 0.6308], ["O", 0.3382, 0.5121, 0.7217], ["Al", 0.7613, 0.038, 0.6822], ["Al", 0.5952, 0.9202, 0.7318], ["O", 0.7729, 0.5827, 0.8194], ["O", 0.7189, 0.334, 0.8517], ["O", 0.6028, 0.3496, 0.7865], ["O", 0.395, 0.2306, 0.7106], ["O", 0.704, 0.7012, 0.6756], ["Ca", 0.1757, 0.5534, 0.7023], ["Al", 0.9971, 0.9454, 0.857], ["O", 0.3659, 0.5094, 0.9134], ["Al", 0.8783, 0.334, 0.644], ["Al", 0.9858, 0.6748, 0.9515], ["O", 0.9853, 0.5243, 0.9624], ["O", 0.6839, 0.8313, 0.9632], ["O", 0.4982, 0.4268, 0.7435], ["Al", 0.8957, 0.0962, 0.8236], ["Al", 0.4568, 0.1838, 0.7973], ["O", 0.7427, 0.0973, 0.8134], ["O", 0.1452, 0.8211, 0.9627], ["O", 0.0054, 0.8265, 0.6679], ["O", 0.1106, 0.0079, 0.7783], ["O", 0.7207, 0.7219, 0.914], ["O", 0.5208, 0.7971, 0.9142], ["Ca", 0.062, 0.7886, 0.7678], ["O", 0.5683, 0.992, 0.7647], ["O", 0.4778, 0.8017, 0.8101], ["Ca", 0.0604, 0.178, 0.6509], ["N", 0.7707, 0.213, 0.6741], ["Al", 0.837, 0.6822, 0.898], ["O", 0.5038, 0.5792, 0.7847], ["Al", 0.3544, 0.1928, 0.6733], ["O", 0.4995, 0.4844, 0.631], ["O", 0.6294, 0.2217, 0.7301], ["O", 0.2008, 0.3786, 0.6282], ["Al", 0.4844, 0.0613, 0.743], ["O", 0.1748, 0.9419, 0.7295], ["Al", 0.6743, 0.6791, 0.9505], ["O", 0.4605, 0.3414, 0.8715], ["Al", 0.8117, 0.2715, 0.832], ["O", 0.5849, 0.7604, 0.7375], ["O", 0.3989, 0.6307, 0.6601], ["Ca", 0.8459, 0.3515, 0.9337], ["Al", 0.7812, 0.4723, 0.7929], ["O", 0.8852, 0.9932, 0.673], ["Ca", 0.68, 0.4945, 0.6577], ["O", 0.4509, 0.9344, 0.7174], ["O", 0.2691, 0.377, 0.8559], ["N", 0.8997, 0.4073, 0.8036], ["Al", 0.6143, 0.3356, 0.8807], ["O", 0.7347, 0.5175, 0.8829], ["Ca", 0.7363, 0.6849, 0.7226], ["Al", 0.6339, 0.7892, 0.8911], ["Al", 0.3493, 0.4593, 0.6494], ["Al", 0.8544, 0.8357, 0.6525], ["O", 0.4849, 0.07, 0.8153], ["O", 0.294, 0.3255, 0.677], ["Al", 0.8799, 0.5283, 0.7283], ["O", 0.0042, 0.0239, 0.8907], ["O", 0.2868, 0.6149, 0.7656], ["Al", 0.3618, 0.669, 0.927], ["Al", 0.1211, 0.346, 0.8368], ["O", 0.5479, 0.6479, 0.8661], ["Al", 0.4144, 0.4826, 0.8792], ["Al", 0.7906, 0.2461, 0.7141], ["Al", 0.4808, 0.4131, 0.7822], ["O", 0.6715, 0.3214, 0.9624], ["O", 0.7582, 0.0669, 0.7198], ["Al", 0.3177, 0.245, 0.8478], ["O", 0.264, 0.7488, 0.9159], ["Al", 0.9083, 0.1184, 0.8851], ["O", 0.7204, 0.3245, 0.6279], ["Al", 0.1519, 0.9647, 0.6443], ["Al", 0.291, 0.8923, 0.9382], ["Al", 0.1631, 0.1232, 0.8061], ["Al", 0.0356, 0.6854, 0.6491], ["Al", 0.2192, 0.0905, 0.7487], ["O", 0.5961, 0.8915, 0.678], ["N", 0.9496, 0.4085, 0.7247], ["O", 0.9653, 0.7058, 0.7189], ["O", 0.5131, 0.5191, 0.9594], ["Al", 0.3293, 0.3499, 0.7192], ["O", 0.9433, 0.2262, 0.9138], ["O", 0.3392, 0.6607, 0.9623], ["O", 0.1553, 0.723, 0.6806], ["N", 0.4658, 0.0155, 0.9548], ["Al", 0.0315, 0.2105, 0.9443], ["O", 0.3798, 0.2347, 0.9577], ["Al", 0.5641, 0.982, 0.8025], ["O", 0.0052, 0.583, 0.8532], ["O", 0.0281, 0.0447, 0.954], ["Ca", 0.6649, 0.9927, 0.9368], ["O", 0.7417, 0.9672, 0.8837], ["O", 0.7188, 0.4746, 0.7077], ["O", 0.513, 0.0276, 0.6327], ["O", 0.8591, 0.6753, 0.6309], ["O", 0.8976, 0.203, 0.6267], ["O", 0.2514, 0.0059, 0.6761], ["O", 0.84, 0.5724, 0.7619], ["O", 0.2791, 0.1428, 0.6328], ["Al", 0.1275, 0.0573, 0.9204], ["O", 0.9655, 0.6696, 0.9156], ["Ca", 0.3855, 0.8791, 0.671], ["Al", 0.0514, 0.559, 0.8198], ["O", 0.8728, 0.9332, 0.8303], ["Al", 0.3332, 0.3727, 0.9424], ["O", 0.9231, 0.7668, 0.8665], ["N", 0.0054, 0.5148, 0.6358], ["O", 0.0053, 0.9722, 0.6279], ["O", 0.2045, 0.2378, 0.9196], ["O", 0.8693, 0.1834, 0.9623], ["O", 0.1695, 0.8294, 0.6278], ["Al", 0.305, 0.6794, 0.8002], ["Al", 0.8316, 0.5473, 0.8512], ["Al", 0.5818, 0.7446, 0.6612], ["O", 0.1808, 0.3501, 0.9625], ["Ca", 0.6481, 0.7148, 0.8224], ["O", 0.1956, 0.2348, 0.7417], ["O", 0.1633, 0.7155, 0.8013], ["O", 0.2195, 0.9696, 0.9145], ["O", 0.5973, 0.2417, 0.9107], ["N", 0.3538, 0.2687, 0.8066], ["N", 0.9422, 0.2313, 0.8517], ["Al", 0.6159, 0.1827, 0.6515], ["O", 0.8267, 0.671, 0.963], ["O", 0.5284, 0.2599, 0.6655], ["Al", 0.1081, 0.8408, 0.6993], ["Al", 0.5171, 0.2005, 0.9451], ["Al", 0.568, 0.3376, 0.7234], ["O", 0.1857, 0.5107, 0.8196], ["O", 0.0638, 0.217, 0.8057], ["O", 0.3875, 0.117, 0.7624]]}, "structure_after_r2scan": {"lattice_angstrom": [[9.567, 5.524, 0.0], [-9.567, 5.524, 0.0], [0.0, 0.0, 47.422]], "sites_fractional": [["Ga", 0.0011, 0.4975, 0.5955], ["Ga", 0.1691, 0.8299, 0.5889], ["Ga", 0.0007, 0.9938, 0.5899], ["Ga", 0.1674, 0.3363, 0.5903], ["Ga", 0.3364, 0.6632, 0.5862], ["Ga", 0.3289, 0.1635, 0.5945], ["Ga", 0.5044, 0.4952, 0.5928], ["Ga", 0.6723, 0.8293, 0.5928], ["Ga", 0.5033, 0.0023, 0.5938], ["Ga", 0.6741, 0.3289, 0.5904], ["Ga", 0.8365, 0.6628, 0.5921], ["Ga", 0.8416, 0.1659, 0.5899], ["N", 0.1684, 0.6615, 0.5782], ["N", 0.3365, 0.0008, 0.5789], ["N", 0.1665, 0.1661, 0.5783], ["N", 0.341, 0.4998, 0.5774], ["N", 0.5042, 0.8337, 0.5801], ["N", 0.5009, 0.3256, 0.5798], ["N", 0.6683, 0.662, 0.5785], ["N", 0.8345, 0.9949, 0.5778], ["N", 0.6698, 0.1602, 0.5776], ["N", 0.8368, 0.4983, 0.578], ["N", 0.0016, 0.8285, 0.5768], ["N", 0.0039, 0.3383, 0.5769], ["Ga", 0.1647, 0.6647, 0.5365], ["Ga", 0.3346, 0.0015, 0.5375], ["Ga", 0.167, 0.1665, 0.5371], ["Ga", 0.3346, 0.4988, 0.5361], ["Ga", 0.5023, 0.8355, 0.5371], ["Ga", 0.4997, 0.3317, 0.5378], ["Ga", 0.6671, 0.6657, 0.5374], ["Ga", 0.8335, 0.9995, 0.5368], ["Ga", 0.667, 0.1658, 0.5368], ["Ga", 0.8344, 0.5003, 0.5372], ["Ga", 0.9992, 0.8322, 0.5363], ["Ga", 0.0005, 0.3351, 0.5367], ["N", 0.0, 0.5, 0.5234], ["N", 0.1667, 0.8333, 0.5234], ["N", 0.0, 0.0, 0.5234], ["N", 0.1667, 0.3333, 0.5234], ["N", 0.3333, 0.6667, 0.5234], ["N", 0.3333, 0.1667, 0.5234], ["N", 0.5, 0.5, 0.5234], ["N", 0.6667, 0.8333, 0.5234], ["N", 0.5, 0.0, 0.5234], ["N", 0.6667, 0.3333, 0.5234], ["N", 0.8333, 0.6667, 0.5234], ["N", 0.8333, 0.1667, 0.5234], ["Ga", 0.0, 0.5, 0.4821], ["Ga", 0.1667, 0.8333, 0.4821], ["Ga", 0.0, 0.0, 0.4821], ["Ga", 0.1667, 0.3333, 0.4821], ["Ga", 0.3333, 0.6667, 0.4821], ["Ga", 0.3333, 0.1667, 0.4821], ["Ga", 0.5, 0.5, 0.4821], ["Ga", 0.6667, 0.8333, 0.4821], ["Ga", 0.5, 0.0, 0.4821], ["Ga", 0.6667, 0.3333, 0.4821], ["Ga", 0.8333, 0.6667, 0.4821], ["Ga", 0.8333, 0.1667, 0.4821], ["N", 0.1667, 0.6667, 0.4686], ["N", 0.3333, 1.0, 0.4686], ["N", 0.1667, 0.1667, 0.4686], ["N", 0.3333, 0.5, 0.4686], ["N", 0.5, 0.8333, 0.4686], ["N", 0.5, 0.3333, 0.4686], ["N", 0.6667, 0.6667, 0.4686], ["N", 0.8333, 1.0, 0.4686], ["N", 0.6667, 0.1667, 0.4686], ["N", 0.8333, 0.5, 0.4686], ["N", 0.0, 0.8333, 0.4686], ["N", 1.0, 0.3333, 0.4686], ["Ga", 0.1667, 0.6667, 0.4274], ["Ga", 0.3333, 1.0, 0.4274], ["Ga", 0.1667, 0.1667, 0.4274], ["Ga", 0.3333, 0.5, 0.4274], ["Ga", 0.5, 0.8333, 0.4274], ["Ga", 0.5, 0.3333, 0.4274], ["Ga", 0.6667, 0.6667, 0.4274], ["Ga", 0.8333, 1.0, 0.4274], ["Ga", 0.6667, 0.1667, 0.4274], ["Ga", 0.8333, 0.5, 0.4274], ["Ga", 0.0, 0.8333, 0.4274], ["Ga", 1.0, 0.3333, 0.4274], ["N", 0.0, 0.5, 0.4139], ["N", 0.1667, 0.8333, 0.4139], ["N", 0.0, 0.0, 0.4139], ["N", 0.1667, 0.3333, 0.4139], ["N", 0.3333, 0.6667, 0.4139], ["N", 0.3333, 0.1667, 0.4139], ["N", 0.5, 0.5, 0.4139], ["N", 0.6667, 0.8333, 0.4139], ["N", 0.5, 0.0, 0.4139], ["N", 0.6667, 0.3333, 0.4139], ["N", 0.8333, 0.6667, 0.4139], ["N", 0.8333, 0.1667, 0.4139], ["Ga", 0.0, 0.5, 0.3726], ["Ga", 0.1667, 0.8333, 0.3726], ["Ga", 0.0, 0.0, 0.3726], ["Ga", 0.1667, 0.3333, 0.3726], ["Ga", 0.3333, 0.6667, 0.3726], ["Ga", 0.3333, 0.1667, 0.3726], ["Ga", 0.5, 0.5, 0.3726], ["Ga", 0.6667, 0.8333, 0.3726], ["Ga", 0.5, 0.0, 0.3726], ["Ga", 0.6667, 0.3333, 0.3726], ["Ga", 0.8333, 0.6667, 0.3726], ["Ga", 0.8333, 0.1667, 0.3726], ["N", 0.1667, 0.6667, 0.3591], ["N", 0.3333, 1.0, 0.3591], ["N", 0.1667, 0.1667, 0.3591], ["N", 0.3333, 0.5, 0.3591], ["N", 0.5, 0.8333, 0.3591], ["N", 0.5, 0.3333, 0.3591], ["N", 0.6667, 0.6667, 0.3591], ["N", 0.8333, 1.0, 0.3591], ["N", 0.6667, 0.1667, 0.3591], ["N", 0.8333, 0.5, 0.3591], ["N", 0.0, 0.8333, 0.3591], ["N", 1.0, 0.3333, 0.3591], ["H", 0.3333, 1.0, 0.3376], ["H", 0.1667, 0.1667, 0.3376], ["H", 0.3333, 0.5, 0.3376], ["H", 0.5, 0.8333, 0.3376], ["H", 0.6667, 0.6667, 0.3376], ["H", 0.6667, 0.1667, 0.3376], ["H", 0.8333, 0.5, 0.3376], ["H", 0.0, 0.8333, 0.3376], ["H", 1.0, 0.3333, 0.3376], ["Ga", 0.9985, 0.5037, 0.0007], ["Ga", 0.1632, 0.8346, 0.0018], ["Ga", 0.9984, 0.0044, 0.9956], ["Ga", 0.1648, 0.3401, 0.0018], ["Ga", 0.3316, 0.6679, 0.9998], ["Ga", 0.3337, 0.1768, 0.998], ["Ga", 0.4962, 0.5006, 0.0001], ["Ga", 0.665, 0.838, 0.0014], ["Ga", 0.4891, 0.0023, 0.9954], ["Ga", 0.6664, 0.3344, 0.001], ["Ga", 0.8268, 0.667, 0.003], ["Ga", 0.8327, 0.17, 0.0009], ["N", 0.1654, 0.6694, 0.0144], ["N", 0.3283, 0.0064, 0.0124], ["N", 0.164, 0.1682, 0.012], ["N", 0.3333, 0.5023, 0.0143], ["N", 0.497, 0.8402, 0.0125], ["N", 0.4991, 0.3367, 0.0137], ["N", 0.6607, 0.6673, 0.0143], ["N", 0.8364, 0.0031, 0.0132], ["N", 0.661, 0.1625, 0.013], ["N", 0.8305, 0.502, 0.0148], ["N", 0.9958, 0.8385, 0.0127], ["N", 0.9984, 0.3385, 0.0144], ["Ga", 0.1667, 0.6666, 0.0549], ["Ga", 0.3341, 0.0018, 0.0539], ["Ga", 0.1663, 0.1658, 0.0538], ["Ga", 0.3338, 0.5006, 0.055], ["Ga", 0.4992, 0.8352, 0.0538], ["Ga", 0.4996, 0.3336, 0.0546], ["Ga", 0.6651, 0.6663, 0.0552], ["Ga", 0.8349, 0.0006, 0.0543], ["Ga", 0.665, 0.1648, 0.0541], ["Ga", 0.8329, 0.4996, 0.0553], ["Ga", 0.9998, 0.8354, 0.0544], ["Ga", 0.9997, 0.3342, 0.0551], ["N", 0.0, 0.5, 0.0683], ["N", 0.1667, 0.8333, 0.0683], ["N", 0.0, 0.0, 0.0683], ["N", 0.1667, 0.3333, 0.0683], ["N", 0.3333, 0.6667, 0.0683], ["N", 0.3333, 0.1667, 0.0683], ["N", 0.5, 0.5, 0.0683], ["N", 0.6667, 0.8333, 0.0683], ["N", 0.5, 0.0, 0.0683], ["N", 0.6667, 0.3333, 0.0683], ["N", 0.8333, 0.6667, 0.0683], ["N", 0.8333, 0.1667, 0.0683], ["Ga", 0.0, 0.5, 0.1095], ["Ga", 0.1667, 0.8333, 0.1095], ["Ga", 0.0, 0.0, 0.1095], ["Ga", 0.1667, 0.3333, 0.1095], ["Ga", 0.3333, 0.6667, 0.1095], ["Ga", 0.3333, 0.1667, 0.1095], ["Ga", 0.5, 0.5, 0.1095], ["Ga", 0.6667, 0.8333, 0.1095], ["Ga", 0.5, 0.0, 0.1095], ["Ga", 0.6667, 0.3333, 0.1095], ["Ga", 0.8333, 0.6667, 0.1095], ["Ga", 0.8333, 0.1667, 0.1095], ["N", 0.1667, 0.6667, 0.123], ["N", 0.3333, 1.0, 0.123], ["N", 0.1667, 0.1667, 0.123], ["N", 0.3333, 0.5, 0.123], ["N", 0.5, 0.8333, 0.123], ["N", 0.5, 0.3333, 0.123], ["N", 0.6667, 0.6667, 0.123], ["N", 0.8333, 1.0, 0.123], ["N", 0.6667, 0.1667, 0.123], ["N", 0.8333, 0.5, 0.123], ["N", 0.0, 0.8333, 0.123], ["N", 1.0, 0.3333, 0.123], ["Ga", 0.1667, 0.6667, 0.1643], ["Ga", 0.3333, 1.0, 0.1643], ["Ga", 0.1667, 0.1667, 0.1643], ["Ga", 0.3333, 0.5, 0.1643], ["Ga", 0.5, 0.8333, 0.1643], ["Ga", 0.5, 0.3333, 0.1643], ["Ga", 0.6667, 0.6667, 0.1643], ["Ga", 0.8333, 1.0, 0.1643], ["Ga", 0.6667, 0.1667, 0.1643], ["Ga", 0.8333, 0.5, 0.1643], ["Ga", 0.0, 0.8333, 0.1643], ["Ga", 1.0, 0.3333, 0.1643], ["N", 0.0, 0.5, 0.1778], ["N", 0.1667, 0.8333, 0.1778], ["N", 0.0, 0.0, 0.1778], ["N", 0.1667, 0.3333, 0.1778], ["N", 0.3333, 0.6667, 0.1778], ["N", 0.3333, 0.1667, 0.1778], ["N", 0.5, 0.5, 0.1778], ["N", 0.6667, 0.8333, 0.1778], ["N", 0.5, 0.0, 0.1778], ["N", 0.6667, 0.3333, 0.1778], ["N", 0.8333, 0.6667, 0.1778], ["N", 0.8333, 0.1667, 0.1778], ["Ga", 0.0, 0.5, 0.2191], ["Ga", 0.1667, 0.8333, 0.2191], ["Ga", 0.0, 0.0, 0.2191], ["Ga", 0.1667, 0.3333, 0.2191], ["Ga", 0.3333, 0.6667, 0.2191], ["Ga", 0.3333, 0.1667, 0.2191], ["Ga", 0.5, 0.5, 0.2191], ["Ga", 0.6667, 0.8333, 0.2191], ["Ga", 0.5, 0.0, 0.2191], ["Ga", 0.6667, 0.3333, 0.2191], ["Ga", 0.8333, 0.6667, 0.2191], ["Ga", 0.8333, 0.1667, 0.2191], ["N", 0.1667, 0.6667, 0.2326], ["N", 0.3333, 1.0, 0.2326], ["N", 0.1667, 0.1667, 0.2326], ["N", 0.3333, 0.5, 0.2326], ["N", 0.5, 0.8333, 0.2326], ["N", 0.5, 0.3333, 0.2326], ["N", 0.6667, 0.6667, 0.2326], ["N", 0.8333, 1.0, 0.2326], ["N", 0.6667, 0.1667, 0.2326], ["N", 0.8333, 0.5, 0.2326], ["N", 0.0, 0.8333, 0.2326], ["N", 1.0, 0.3333, 0.2326], ["H", 0.3333, 1.0, 0.2541], ["H", 0.1667, 0.1667, 0.2541], ["H", 0.3333, 0.5, 0.2541], ["H", 0.5, 0.8333, 0.2541], ["H", 0.6667, 0.6667, 0.2541], ["H", 0.6667, 0.1667, 0.2541], ["H", 0.8333, 0.5, 0.2541], ["H", 0.0, 0.8333, 0.2541], ["H", 1.0, 0.3333, 0.2541], ["Ca", 0.1333, 0.7711, 0.8827], ["Al", 0.4182, 0.579, 0.749], ["N", 0.1472, 0.0542, 0.8432], ["Ca", 0.0394, 0.3331, 0.766], ["O", 0.6931, 0.818, 0.631], ["O", 0.3217, 0.5027, 0.7158], ["Al", 0.7496, 0.025, 0.6828], ["Al", 0.5653, 0.8927, 0.7282], ["O", 0.7479, 0.5781, 0.8181], ["O", 0.65, 0.2578, 0.8511], ["O", 0.5754, 0.3342, 0.7852], ["O", 0.3755, 0.2246, 0.71], ["O", 0.6947, 0.6897, 0.6751], ["Ca", 0.1557, 0.5698, 0.7152], ["Al", 0.9766, 0.9362, 0.8577], ["O", 0.3448, 0.4966, 0.9136], ["Al", 0.8672, 0.3224, 0.6442], ["Al", 0.9748, 0.6659, 0.9511], ["O", 0.9731, 0.5162, 0.9628], ["O", 0.6778, 0.8257, 0.9633], ["O", 0.465, 0.4186, 0.7442], ["Al", 0.8648, 0.0741, 0.8233], ["Al", 0.4294, 0.1637, 0.7954], ["O", 0.7104, 0.0683, 0.812], ["O", 0.1341, 0.8117, 0.9627], ["O", 0.9938, 0.8102, 0.6686], ["O", 0.0873, 0.9958, 0.778], ["O", 0.699, 0.697, 0.9134], ["O", 0.5084, 0.7806, 0.9168], ["Ca", 0.0388, 0.7763, 0.767], ["O", 0.5371, 0.9644, 0.7619], ["O", 0.4447, 0.7762, 0.808], ["Ca", 0.0488, 0.1701, 0.6522], ["N", 0.7593, 0.1999, 0.6747], ["Al", 0.8149, 0.6552, 0.8983], ["O", 0.4727, 0.5612, 0.7858], ["Al", 0.3443, 0.1805, 0.6725], ["O", 0.4905, 0.4707, 0.6313], ["O", 0.6005, 0.2039, 0.7292], ["O", 0.1892, 0.3667, 0.6278], ["Al", 0.4568, 0.0398, 0.741], ["O", 0.1308, 0.9325, 0.7277], ["Al", 0.6621, 0.671, 0.9505], ["O", 0.44, 0.3329, 0.8713], ["Al", 0.7721, 0.2432, 0.8318], ["O", 0.5655, 0.7378, 0.7366], ["O", 0.3965, 0.6318, 0.654], ["Ca", 0.8308, 0.3444, 0.9339], ["Al", 0.7526, 0.4586, 0.793], ["O", 0.8737, 0.9801, 0.6739], ["Ca", 0.6702, 0.4818, 0.6581], ["O", 0.4162, 0.9081, 0.7156], ["O", 0.2416, 0.3597, 0.8557], ["N", 0.8623, 0.3865, 0.8051], ["Al", 0.5948, 0.32, 0.8784], ["O", 0.7302, 0.5014, 0.8781], ["Ca", 0.7326, 0.686, 0.7216], ["Al", 0.6135, 0.7724, 0.8918], ["Al", 0.3383, 0.4523, 0.6483], ["Al", 0.8476, 0.8254, 0.6523], ["O", 0.4455, 0.0379, 0.8113], ["O", 0.2787, 0.3113, 0.6749], ["Al", 0.857, 0.5062, 0.7306], ["O", 0.9825, 0.0119, 0.8914], ["O", 0.2617, 0.5761, 0.7617], ["Al", 0.3446, 0.6574, 0.9277], ["Al", 0.0918, 0.3236, 0.8362], ["O", 0.522, 0.635, 0.8664], ["Al", 0.3886, 0.4673, 0.8789], ["Al", 0.7651, 0.2265, 0.7151], ["Al", 0.4525, 0.3971, 0.7833], ["O", 0.6592, 0.3139, 0.9631], ["O", 0.7335, 0.048, 0.7201], ["Al", 0.2969, 0.2313, 0.8476], ["O", 0.2533, 0.743, 0.9157], ["Al", 0.8846, 0.1053, 0.8852], ["O", 0.7087, 0.3128, 0.6285], ["Al", 0.1449, 0.9537, 0.6445], ["Al", 0.2794, 0.8861, 0.9381], ["Al", 0.1384, 0.1033, 0.8068], ["Al", 0.0285, 0.6727, 0.6492], ["Al", 0.1906, 0.08, 0.7477], ["O", 0.5841, 0.8722, 0.6811], ["N", 0.9202, 0.3818, 0.7285], ["O", 0.9804, 0.6762, 0.7204], ["O", 0.5009, 0.5139, 0.9598], ["Al", 0.2988, 0.335, 0.7154], ["O", 0.9242, 0.2143, 0.9138], ["O", 0.3187, 0.6523, 0.9629], ["O", 0.1479, 0.7086, 0.6797], ["N", 0.4539, 0.0111, 0.955], ["Al", 0.0186, 0.2035, 0.9441], ["O", 0.3677, 0.2305, 0.9583], ["Al", 0.5321, 0.9563, 0.7996], ["O", 0.0007, 0.5978, 0.8487], ["O", 0.0151, 0.0372, 0.9545], ["Ca", 0.6541, 0.9844, 0.9364], ["O", 0.72, 0.952, 0.8859], ["O", 0.6982, 0.4668, 0.7104], ["O", 0.5073, 0.0148, 0.6328], ["O", 0.8491, 0.6677, 0.6309], ["O", 0.887, 0.1918, 0.6271], ["O", 0.2426, 0.993, 0.6763], ["O", 0.8161, 0.5643, 0.7625], ["O", 0.2759, 0.1296, 0.6327], ["Al", 0.1085, 0.0465, 0.9204], ["O", 0.9492, 0.6506, 0.9151], ["Ca", 0.3705, 0.8496, 0.6677], ["Al", 0.0258, 0.5378, 0.8166], ["O", 0.8473, 0.9147, 0.8318], ["Al", 0.3178, 0.3621, 0.9424], ["O", 0.903, 0.7562, 0.8674], ["N", 0.9925, 0.5027, 0.6357], ["O", 0.0, 0.9649, 0.6288], ["O", 0.1858, 0.2269, 0.92], ["O", 0.8593, 0.1787, 0.9628], ["O", 0.1612, 0.8181, 0.6279], ["Al", 0.2784, 0.6466, 0.7959], ["Al", 0.8391, 0.59, 0.8485], ["Al", 0.5763, 0.7365, 0.6602], ["O", 0.1683, 0.3416, 0.9629], ["Ca", 0.612, 0.7024, 0.8216], ["O", 0.1676, 0.225, 0.7397], ["O", 0.1362, 0.6824, 0.7948], ["O", 0.2005, 0.9584, 0.9148], ["O", 0.5817, 0.2473, 0.9113], ["N", 0.3287, 0.2498, 0.8067], ["N", 0.9123, 0.2104, 0.8512], ["Al", 0.6048, 0.17, 0.652], ["O", 0.8171, 0.6651, 0.9629], ["O", 0.52, 0.2482, 0.6666], ["Al", 0.1013, 0.8265, 0.6987], ["Al", 0.5049, 0.1971, 0.9452], ["Al", 0.5432, 0.3274, 0.7252], ["O", 0.1564, 0.4844, 0.8171], ["O", 0.0347, 0.1922, 0.8058], ["O", 0.3594, 0.0999, 0.76]]}, "definitions": "The barrier for holes is the channel's valence edge less the insulator's, and that for electrons is the insulator's conduction edge less the channel's. By our own rule, the glass's valence edge passes over one filled level for every 20 anions, which in oxides usually puts it 0.2 to 0.7 eV under the highest, and with nitrogen can put it further. Its conduction edge passes over up to as many empty levels that are spread over fewer than ten atoms.", "run_times": ["r²SCAN and HSE06 on the channel's crystal (4 atoms): 11 s on 16 vCPUs (Intel Xeon).", "melt, quench and vibrations of the glass with PET-MAD, 6 runs (126 atoms): 2,311 to 3,061 s each on 4 vCPUs (AMD EPYC).", "r²SCAN relaxation of the glass in the DFT code, 6 runs (126 atoms): 207 to 942 s each on 16 vCPUs (Intel Xeon).", "levels of the glass in the DFT code, once with HSE06 and twice with dielectric-dependent PBE0, 6 runs (126 atoms): 254 to 383 s each on 16 vCPUs (Intel Xeon).", "melt and quench of the insulator on the channel with PET-MAD, 10 runs (305 atoms): 667 to 3,592 s each on 16 vCPUs (AMD EPYC, Intel Xeon).", "r²SCAN relaxation of the stack in the DFT code, 10 runs (395 atoms): 414 to 1,340 s each on 16 vCPUs (Intel Xeon)."]}